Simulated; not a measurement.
{"material": "Ti₂N on AlGaN₂(0001)", "family": "contacts to nitride semiconductors", "design": {"semiconductor": "AlGaN2", "face": "(0001)", "contact": "Ti2N"}, "name": "Ti₂N on AlGaN₂(0001)", "semiconductor": "AlGaN2", "semiconductor_face": "(0001)", "contact": "Ti2N", "contact_structure": "relaxed from COD 1100031", "contact_space_group": "P4_2/mnm", "spin": "none, so any magnetic order is left out", "terminating_element": null, "segregated_element": null, "method": "Periodic cells of alternating semiconductor and contact, each with two interfaces and its own orientation of the contact, which takes the strain. The learned potential PET-MAD chose each cell's endings and arrangement. Our DFT code then relaxed all but the semiconductor's middle in r²SCAN (PAW, 480 eV). A barrier joins r²SCAN's Fermi level to the bulk's HSE06 band edges through the electrostatic potential in that middle, with spin–orbit coupling in the valence edge. It is the named face's, and the interface energy is the mean of that face's and the opposite one's. The interface energy is against the bulk semiconductor and the strained contact, whose strain energy is the learned potential's, at the chemical potentials given, which are in the middle of any range that is left free, and against the pure element for any added atoms. That with no reservoir has each cell at the potentials that favour it least, of those that the two crystals allow with the difference between the two mixed elements held as given. A relaxation has settled once its forces are under 0.12 eV/Å and the next step promises under 0.03 eV, or once they are under 0.35 eV/Å and two steps have gained under 0.03 eV.", "check_against_measurements": {"summary": "This method failed its comparison with measurements on such contacts. Against published electron barriers of 13 contacts on GaN and AlN, it was 1.16 eV off (root mean square), though studies of n-type and p-type layers differ by more than that among themselves. Within one study, the difference between two contacts was 1.00 eV off, which is worse than the 0.42 eV of predicting none. AlGaN₂, BN, most compounds and interface energies are unchecked. That comparison came before the search was made to favour stoichiometric faces, and a rerun of most of its cases was still worse than predicting none. The calculated gaps of GaN and AlN are 3.15 and 5.61 eV, against a measured 3.43 (Liu et al., MRS Proceedings) and 6.02 (Physical Review B 82, 075208, 2010). So these values are this method's, and aren't known to be a real contact's.", "properties": {}}, "notes": ["across this face the ordered alloy is a stack of pure planes, and each face is tried with only three of its four endings, so which parent compound's layer the contact meets, and a surplus of up to a plane, needn't be a preference", "on this polar face the barrier is rough, as the potential's slope in the semiconductor's middle is followed in a straight line to the face", "every interface is clean and at 0 K; the search lets the outer 3 to 4 Å of each crystal mix, which for a reactive metal can take up most or all of the contact, as that may be only 11 Å thick", "the search is short and can miss the lowest arrangement, and the barriers have no image lowering or band bending", "the k-mesh is shifted to leave out the zone's centre, so states at a band's very edge aren't sampled; a negative barrier means that the Fermi level lies in the band, and its size is rough", "VASP supplied the band edges' small steps from the k-mesh to the true extrema, and the spin–orbit shift", "the two mixed elements' chemical potentials differ as the energies of formation of AlN and GaN do, or as nearly as the contact allows", "AlGaN₂ is an ordered crystal, which stands for the alloy with equal parts", "the search could add or remove outer atoms, so the element that meets the contact needn't be the one that usually ends this face"], "caution": "Some of these results are doubtful; see the notes after them.", "electron_barrier_eV": 1.17, "hole_barrier_eV": 3.02, "hse06_band_gap_eV": 4.18, "interface_energy_J_per_m2": -0.07, "interface_energy_with_no_reservoir_J_per_m2": 0.65, "values_are": "means over the cells", "cells_without_a_result": 0, "barrier_standard_error_eV": 0.32, "barrier_standard_error_is": "from these cells' scatter", "chemical_potentials_against_the_elements_eV": {"Al": -2.6, "Ga": -0.65, "N": -0.65, "Ti": -1.88}, "cells": [{"contact_face": "(111)", "contact_strains_percent": [-0.9, -6.1], "area_angstrom2": 60.0, "formula": "Al28Ga27N88Ti47", "electron_barrier_eV": 1.79, "hole_barrier_eV": 2.39, "interface_energy_J_per_m2": -0.32, "rough_electron_barrier_at_the_opposite_face_eV": 0.8, "k_mesh": [6, 2, 1], "largest_force_eV_per_angstrom": 0.078, "relaxation_settled": true, "thickest_mixed_layer_angstrom": 2.6, "contact_atoms": 70, "contact_atoms_over_3.6_angstrom_from_the_semiconductors": 35, "structure_from_the_learned_potential": {"lattice_angstrom": [[0.0, 5.448, 0.0], [-11.009, -2.724, 0.0], [-5.194, -1.249, 35.241]], "species": ["Ti", "Ti", "N", "N", "N", "N", "Ti", "Ti", "N", "Ti", "Ti", "N", "Ti", "Ti", "Ti", "Ti", "N", "N", "N", "N", "N", "N", "N", "Ga", "Ga", "Ga", "Ga", "Ga", "Ga", "N", "N", "N", "N", "N", "N", "N", "Al", "Al", "Al", "Al", "Al", "Al", "Al", "N", "N", "N", "N", "N", "N", "N", "Ga", "Ga", "Ga", "Ga", "Ga", "Ga", "Ga", "N", "N", "N", "N", "N", "N", "N", "Al", "Al", "Al", "Al", "Al", "Al", "Al", "N", "N", "N", "N", "N", "N", "N", "Ga", "Ga", "Ga", "Ga", "Ga", "Ga", "Ga", "N", "N", "N", "N", "N", "N", "N", "Al", "Al", "Al", "Al", "Al", "Al", "Al", "N", "N", "N", "N", "N", "N", "N", "Ga", "Ga", "Ga", "Ga", "Ga", "Ga", "Ga", "N", "N", "N", "N", "N", "Al", "N", "Al", "Al", "Al", "Al", "Al", "Al", "N", "N", "N", "N", "N", "N", "N", "Ti", "Ti", "N", "Ti", "Ti", "Ti", "Ti", "Ti", "N", "N", "N", "N", "Ti", "N", "Ti", "Ti", "Ti", "N", "N", "Ti", "Ti", "Ti", "Ti", "N", "N", "Ti", "Ti", "Ti", "Ti", "N", "N", "Ti", "Ti", "Ti", "Ti", "N", "N", "Ti", "Ti", "Ti", "Ti", "N", "N", "Ti", "Ti", "Ti", "Ti", "N", "N", "Ti", "Ti", "Ti", "Ti", "N", "N", "Ti", "Ti"], "cartesian_positions_angstrom": [[-9.338, -2.205, -14.737], [-3.875, 1.928, -14.665], [-0.575, 3.166, -13.667], [-3.391, 3.661, -13.627], [-6.219, -1.129, -13.613], [-9.514, -2.358, -12.81], [-3.035, -0.064, -12.673], [-5.714, 0.532, -12.648], [-1.295, 0.791, -12.71], [-8.2, 1.586, -12.547], [-0.088, 4.858, -12.485], [-3.983, 1.548, -12.614], [-2.082, 2.554, -12.482], [-7.96, -1.253, -12.418], [-4.97, 3.194, -12.374], [-10.955, -0.918, -10.046], [-9.337, 0.032, -10.716], [-6.327, 0.01, -10.693], [-7.872, 2.749, -10.616], [-1.589, 2.72, -10.504], [-0.011, 5.363, -10.436], [-3.154, -0.035, -10.502], [-4.775, 2.791, -10.39], [-9.4, 1.809, -9.839], [-6.337, 1.84, -9.856], [-3.215, 1.782, -9.834], [-7.842, -0.888, -9.793], [-1.63, 4.535, -9.784], [-4.733, -0.849, -9.799], [-9.417, 1.804, -7.912], [-7.853, -0.912, -7.894], [-6.31, 1.802, -7.917], [-3.147, 1.814, -7.895], [-1.581, 4.536, -7.868], [-4.737, -0.881, -7.875], [-10.983, -0.903, -8.024], [0.005, -0.003, -7.339], [-1.572, 2.715, -7.325], [-4.726, 2.729, -7.32], [-9.435, -0.001, -7.311], [-7.859, 2.712, -7.292], [-3.152, 0.007, -7.279], [-6.29, 0.012, -7.272], [-9.443, -0.002, -5.445], [-6.299, 0.005, -5.414], [-7.866, 2.727, -5.429], [-3.147, -0.0, -5.416], [-4.722, 2.725, -5.442], [0.005, 0.007, -5.46], [-1.564, 2.716, -5.449], [-11.011, -0.912, -4.748], [-7.87, -0.906, -4.742], [-9.44, 1.817, -4.751], [-4.72, -0.91, -4.744], [-6.289, 1.822, -4.741], [-1.567, 4.538, -4.757], [-3.146, 1.82, -4.75], [-11.009, -0.908, -2.798], [-7.864, -0.908, -2.798], [-9.436, 1.816, -2.798], [-4.718, -0.908, -2.798], [-6.291, 1.816, -2.798], [-1.573, 4.54, -2.798], [-3.145, 1.816, -2.798], [-9.436, 0.0, -2.226], [-6.291, 0.0, -2.226], [-7.864, 2.724, -2.226], [-3.145, 0.0, -2.226], [-4.718, 2.724, -2.226], [0.0, 0.0, -2.226], [-1.573, 2.724, -2.226], [-9.436, 0.0, -0.334], [-6.291, 0.0, -0.334], [-7.864, 2.724, -0.334], [-3.145, 0.0, -0.334], [-4.718, 2.724, -0.334], [0.0, 0.0, -0.334], [-1.573, 2.724, -0.334], [-11.009, -0.908, 0.334], [-7.864, -0.908, 0.334], [-9.436, 1.816, 0.334], [-4.718, -0.908, 0.334], [-6.291, 1.816, 0.334], [-1.573, 4.54, 0.334], [-3.145, 1.816, 0.334], [-11.009, -0.908, 2.3], [-7.864, -0.908, 2.3], [-9.436, 1.816, 2.3], [-4.718, -0.908, 2.3], [-6.291, 1.816, 2.3], [-1.573, 4.54, 2.3], [-3.145, 1.816, 2.3], [-9.436, 0.0, 2.872], [-6.291, 0.0, 2.872], [-7.864, 2.724, 2.872], [-3.145, 0.0, 2.872], [-4.718, 2.724, 2.872], [0.0, 0.0, 2.872], [-1.573, 2.724, 2.872], [-9.421, -0.002, 4.776], [-6.3, 0.0, 4.78], [-7.859, 2.728, 4.792], [-3.159, -0.001, 4.768], [-4.73, 2.726, 4.786], [0.003, -0.002, 4.773], [-1.568, 2.727, 4.769], [-10.996, -0.904, 5.399], [-7.858, -0.907, 5.45], [-9.432, 1.811, 5.415], [-4.732, -0.901, 5.424], [-6.296, 1.804, 5.437], [-1.582, 4.549, 5.396], [-3.145, 1.818, 5.394], [-3.133, 1.826, 7.361], [-10.989, -0.904, 7.369], [-9.437, 1.804, 7.4], [-4.738, -0.9, 7.411], [-6.292, 1.787, 7.452], [-1.552, 2.739, 7.881], [-1.592, 4.562, 7.372], [-4.7, 2.723, 7.903], [-11.016, -2.718, 7.893], [-3.167, 0.024, 7.937], [-9.444, -0.0, 7.991], [-7.874, 2.702, 7.966], [-6.29, -0.024, 8.067], [-7.858, -0.917, 7.465], [-1.475, 2.782, 9.753], [-4.673, 2.719, 9.789], [-3.243, 0.085, 9.843], [-11.02, 2.706, 9.786], [-9.442, 0.007, 9.918], [-7.882, 2.657, 9.896], [-1.686, 4.639, 10.637], [-8.011, -1.003, 10.728], [-6.302, -0.044, 10.073], [-4.618, -1.072, 10.778], [-6.22, 1.886, 10.602], [-2.876, 1.954, 10.698], [-11.012, -1.023, 10.818], [-9.581, 1.894, 10.719], [-2.899, 3.69, 11.845], [-9.581, -1.99, 12.04], [-5.813, 3.027, 12.186], [-1.62, 1.112, 12.084], [-1.235, 3.052, 13.101], [-7.603, 0.715, 13.206], [-6.611, -1.028, 13.352], [-9.346, -0.387, 13.283], [-4.016, 3.491, 13.388], [-10.442, 1.223, 13.464], [-4.835, -0.103, 13.424], [-0.312, 0.284, 13.492], [-8.684, 2.325, 13.553], [-5.861, 1.575, 13.69], [-3.057, 0.824, 13.579], [-2.632, 2.615, 14.561], [-8.157, -1.458, 14.598], [-10.447, 1.064, 15.518], [-4.916, -0.323, 15.583], [-2.191, 4.419, 15.535], [-7.722, 0.372, 15.51], [-0.441, 0.045, 15.674], [-5.938, 1.395, 15.756], [-9.681, -1.646, 15.898], [-4.148, 2.408, 15.946], [-1.426, 1.737, 15.938], [-6.924, 3.116, 15.972], [-3.687, 4.171, 16.92], [-9.218, 0.118, 16.882], [-0.481, -0.168, 17.817], [-5.986, 1.195, 17.842], [-3.248, 0.494, 17.886], [-8.764, 1.867, 17.866], [-1.48, 1.533, 18.063], [-6.987, 2.904, 18.071], [-10.739, -0.132, 18.22], [-5.214, 3.948, 18.256], [-2.492, 3.23, 18.298], [-7.997, -0.834, 18.24], [-4.771, 0.283, 19.227], [-10.292, 1.619, 19.207], [-1.539, 1.33, 20.189], [-7.077, 2.714, 20.181], [-4.295, 1.993, 20.267], [-9.816, -2.111, 20.249], [-2.526, 3.02, 20.439], [-8.037, -0.958, 20.248], [-0.797, 4.083, 20.573], [-6.288, 0.024, 20.564]]}, "structure_relaxed_in_r2scan": {"lattice_angstrom": [[0.0, 5.448, 0.0], [-11.009, -2.724, 0.0], [-5.391, -1.336, 35.274]], "species": ["Ti", "Ti", "N", "N", "N", "N", "Ti", "Ti", "N", "Ti", "Ti", "N", "Ti", "Ti", "Ti", "Ti", "N", "N", "N", "N", "N", "N", "N", "Ga", "Ga", "Ga", "Ga", "Ga", "Ga", "N", "N", "N", "N", "N", "N", "N", "Al", "Al", "Al", "Al", "Al", "Al", "Al", "N", "N", "N", "N", "N", "N", "N", "Ga", "Ga", "Ga", "Ga", "Ga", "Ga", "Ga", "N", "N", "N", "N", "N", "N", "N", "Al", "Al", "Al", "Al", "Al", "Al", "Al", "N", "N", "N", "N", "N", "N", "N", "Ga", "Ga", "Ga", "Ga", "Ga", "Ga", "Ga", "N", "N", "N", "N", "N", "N", "N", "Al", "Al", "Al", "Al", "Al", "Al", "Al", "N", "N", "N", "N", "N", "N", "N", "Ga", "Ga", "Ga", "Ga", "Ga", "Ga", "Ga", "N", "N", "N", "N", "N", "Al", "N", "Al", "Al", "Al", "Al", "Al", "Al", "N", "N", "N", "N", "N", "N", "N", "Ti", "Ti", "N", "Ti", "Ti", "Ti", "Ti", "Ti", "N", "N", "N", "N", "Ti", "N", "Ti", "Ti", "Ti", "N", "N", "Ti", "Ti", "Ti", "Ti", "N", "N", "Ti", "Ti", "Ti", "Ti", "N", "N", "Ti", "Ti", "Ti", "Ti", "N", "N", "Ti", "Ti", "Ti", "Ti", "N", "N", "Ti", "Ti", "Ti", "Ti", "N", "N", "Ti", "Ti", "Ti", "Ti", "N", "N", "Ti", "Ti"], "cartesian_positions_angstrom": [[-9.313, -2.112, -14.739], [-3.862, 1.992, -14.667], [-0.489, 3.231, -13.648], [-3.323, 3.723, -13.635], [-6.149, -1.017, -13.622], [-9.493, -2.236, -12.825], [-2.99, -0.007, -12.693], [-5.664, 0.594, -12.578], [-1.246, 0.868, -12.673], [-8.138, 1.731, -12.628], [-0.04, 4.936, -12.494], [-3.93, 1.617, -12.6], [-2.05, 2.609, -12.474], [-7.911, -1.158, -12.444], [-4.931, 3.278, -12.382], [-10.982, -0.945, -10.089], [-9.361, -0.029, -10.59], [-6.325, -0.005, -10.661], [-7.869, 2.729, -10.602], [-1.607, 2.74, -10.459], [0.01, 5.338, -10.413], [-3.144, 0.0, -10.462], [-4.781, 2.792, -10.372], [-9.389, 1.776, -9.844], [-6.334, 1.832, -9.866], [-3.213, 1.803, -9.836], [-7.84, -0.934, -9.787], [-1.627, 4.548, -9.793], [-4.718, -0.842, -9.814], [-9.415, 1.799, -7.888], [-7.849, -0.926, -7.87], [-6.309, 1.796, -7.892], [-3.153, 1.817, -7.869], [-1.581, 4.536, -7.846], [-4.736, -0.884, -7.855], [-10.998, -0.914, -8.012], [0.006, -0.002, -7.352], [-1.567, 2.712, -7.339], [-4.727, 2.728, -7.325], [-9.446, -0.015, -7.334], [-7.86, 2.702, -7.291], [-3.15, 0.006, -7.289], [-6.291, 0.005, -7.277], [-9.443, -0.009, -5.44], [-6.299, 0.0, -5.4], [-7.864, 2.721, -5.412], [-3.147, -0.002, -5.404], [-4.723, 2.723, -5.427], [0.007, 0.003, -5.448], [-1.563, 2.713, -5.438], [-11.01, -0.916, -4.756], [-7.872, -0.91, -4.751], [-9.442, 1.81, -4.762], [-4.719, -0.912, -4.751], [-6.288, 1.818, -4.747], [-1.565, 4.535, -4.768], [-3.144, 1.818, -4.76], [-11.009, -0.908, -2.798], [-7.864, -0.908, -2.798], [-9.436, 1.816, -2.798], [-4.718, -0.908, -2.798], [-6.291, 1.816, -2.798], [-1.573, 4.54, -2.798], [-3.145, 1.816, -2.798], [-9.436, 0.0, -2.226], [-6.291, 0.0, -2.226], [-7.864, 2.724, -2.226], [-3.145, 0.0, -2.226], [-4.718, 2.724, -2.226], [0.0, 0.0, -2.226], [-1.573, 2.724, -2.226], [-9.436, 0.0, -0.334], [-6.291, 0.0, -0.334], [-7.864, 2.724, -0.334], [-3.145, 0.0, -0.334], [-4.718, 2.724, -0.334], [0.0, 0.0, -0.334], [-1.573, 2.724, -0.334], [-11.009, -0.908, 0.334], [-7.864, -0.908, 0.334], [-9.436, 1.816, 0.334], [-4.718, -0.908, 0.334], [-6.291, 1.816, 0.334], [-1.573, 4.54, 0.334], [-3.145, 1.816, 0.334], [-11.009, -0.908, 2.3], [-7.864, -0.908, 2.3], [-9.436, 1.816, 2.3], [-4.718, -0.908, 2.3], [-6.291, 1.816, 2.3], [-1.573, 4.54, 2.3], [-3.145, 1.816, 2.3], [-9.436, 0.0, 2.872], [-6.291, 0.0, 2.872], [-7.864, 2.724, 2.872], [-3.145, 0.0, 2.872], [-4.718, 2.724, 2.872], [0.0, 0.0, 2.872], [-1.573, 2.724, 2.872], [-9.419, -0.01, 4.762], [-6.29, -0.011, 4.764], [-7.856, 2.718, 4.766], [-3.149, -0.012, 4.757], [-4.723, 2.713, 4.764], [0.01, -0.013, 4.756], [-1.563, 2.717, 4.759], [-10.992, -0.92, 5.416], [-7.852, -0.921, 5.459], [-9.423, 1.805, 5.434], [-4.723, -0.919, 5.438], [-6.294, 1.796, 5.448], [-1.57, 4.539, 5.418], [-3.142, 1.807, 5.412], [-3.128, 1.802, 7.361], [-10.985, -0.933, 7.363], [-9.42, 1.795, 7.388], [-4.718, -0.936, 7.398], [-6.293, 1.776, 7.41], [-1.542, 2.713, 7.902], [-1.569, 4.54, 7.374], [-4.71, 2.679, 7.949], [-10.989, -2.747, 7.955], [-3.155, -0.005, 7.956], [-9.432, -0.015, 7.982], [-7.858, 2.694, 8.011], [-6.274, -0.034, 8.052], [-7.848, -0.934, 7.429], [-1.457, 2.752, 9.76], [-4.708, 2.596, 9.817], [-3.207, 0.034, 9.838], [-10.967, 2.639, 9.834], [-9.468, -0.015, 9.856], [-7.87, 2.674, 9.915], [-1.679, 4.596, 10.629], [-8.026, -0.841, 10.782], [-6.248, -0.079, 9.958], [-4.686, -1.216, 10.684], [-6.459, 1.752, 10.803], [-2.86, 1.896, 10.704], [-10.961, -1.077, 10.789], [-9.494, 1.847, 10.91], [-2.902, 3.637, 11.815], [-9.545, -1.918, 12.043], [-5.752, 3.157, 12.2], [-1.611, 1.118, 12.095], [-1.188, 3.071, 13.149], [-7.707, 0.766, 12.247], [-6.612, -0.885, 13.342], [-9.304, -0.304, 13.239], [-3.986, 3.632, 13.362], [-10.394, 1.312, 13.403], [-4.832, 0.014, 13.482], [-0.293, 0.333, 13.475], [-8.603, 2.399, 13.513], [-5.893, 1.69, 13.666], [-3.065, 0.904, 13.591], [-2.653, 2.692, 14.565], [-8.158, -1.325, 14.578], [-10.385, 1.194, 15.488], [-4.882, -0.197, 15.594], [-2.158, 4.439, 15.586], [-7.645, 0.348, 15.72], [-0.446, 0.109, 15.686], [-5.944, 1.471, 15.773], [-9.743, -1.505, 15.86], [-4.205, 2.532, 15.921], [-1.526, 1.745, 15.968], [-7.042, 3.114, 15.966], [-3.743, 4.23, 16.935], [-9.293, 0.168, 16.908], [-0.47, -0.048, 17.818], [-5.97, 1.33, 17.88], [-3.275, 0.475, 17.97], [-8.803, 1.843, 17.924], [-1.562, 1.58, 18.097], [-7.09, 2.955, 18.091], [-10.878, -0.017, 18.167], [-5.374, 4.076, 18.204], [-2.669, 3.214, 18.317], [-8.159, -0.844, 18.303], [-4.869, 0.326, 19.272], [-10.392, 1.668, 19.224], [-1.622, 1.403, 20.223], [-7.17, 2.742, 20.214], [-4.416, 2.016, 20.322], [-9.936, -2.122, 20.294], [-2.649, 3.06, 20.455], [-8.168, -0.968, 20.319], [-0.96, 4.165, 20.547], [-6.427, 0.07, 20.589]]}}, {"contact_face": "(210)", "contact_strains_percent": [4.1, -1.3], "area_angstrom2": 68.5, "formula": "Al32Ga32N96Ti46", "electron_barrier_eV": 0.73, "hole_barrier_eV": 3.46, "interface_energy_J_per_m2": 0.02, "rough_electron_barrier_at_the_opposite_face_eV": 1.17, "k_mesh": [4, 4, 1], "largest_force_eV_per_angstrom": 0.012, "relaxation_settled": true, "thickest_mixed_layer_angstrom": 0.2, "contact_atoms": 72, "contact_atoms_over_3.6_angstrom_from_the_semiconductors": 40, "structure_from_the_learned_potential": {"lattice_angstrom": [[6.291, 0.0, 0.0], [0.0, 10.896, 0.0], [-3.261, 2.856, 33.794]], "species": ["N", "N", "Ti", "Ti", "Ti", "Ti", "N", "N", "N", "N", "N", "N", "Ti", "Ti", "Ti", "Ti", "Ti", "Ti", "N", "N", "N", "N", "N", "N", "N", "N", "Ga", "Ga", "Ga", "Ga", "Ga", "Ga", "Ga", "Ga", "N", "N", "N", "N", "N", "N", "N", "N", "Al", "Al", "Al", "Al", "Al", "Al", "Al", "Al", "N", "N", "N", "N", "N", "N", "N", "N", "Ga", "Ga", "Ga", "Ga", "Ga", "Ga", "Ga", "Ga", "N", "N", "N", "N", "N", "N", "N", "N", "Al", "Al", "Al", "Al", "Al", "Al", "Al", "Al", "N", "N", "N", "N", "N", "N", "N", "N", "Ga", "Ga", "Ga", "Ga", "Ga", "Ga", "Ga", "Ga", "N", "N", "N", "N", "N", "N", "N", "N", "Al", "Al", "Al", "Al", "Al", "Al", "Al", "Al", "N", "N", "N", "N", "N", "N", "N", "N", "Ga", "Ga", "Ga", "Ga", "Ga", "Ga", "Ga", "Ga", "Al", "N", "N", "N", "N", "N", "Al", "Al", "Al", "Al", "Al", "N", "N", "Al", "Al", "N", "N", "N", "N", "Ti", "Ti", "N", "Ti", "Ti", "N", "N", "N", "Ti", "Ti", "Ti", "Ti", "N", "N", "N", "N", "Ti", "Ti", "Ti", "Ti", "N", "N", "N", "Ti", "Ti", "Ti", "Ti", "N", "N", "Ti", "Ti", "Ti", "Ti", "N", "N", "Ti", "Ti", "Ti", "Ti", "N", "N", "Ti", "Ti", "Ti", "Ti", "N", "N", "Ti", "Ti", "Ti", "Ti", "N", "N", "Ti", "Ti", "Ti", "Ti"], "cartesian_positions_angstrom": [[6.293, 6.728, -14.549], [3.148, 6.727, -14.551], [4.718, 8.069, -14.074], [1.573, 8.069, -14.075], [3.148, 3.321, -14.027], [6.294, 3.322, -14.022], [6.294, 1.485, -13.246], [3.149, 1.485, -13.246], [1.573, 9.921, -13.059], [4.72, 9.92, -13.059], [4.725, 4.569, -13.191], [1.578, 4.569, -13.191], [3.149, 5.729, -12.672], [6.294, 5.732, -12.672], [4.723, 0.948, -12.2], [1.578, 0.949, -12.2], [3.145, 9.097, -11.926], [6.29, 9.098, -11.927], [-0.001, 10.886, -10.594], [3.144, 10.886, -10.594], [4.718, 2.568, -10.606], [1.573, 2.568, -10.606], [3.146, 5.471, -10.64], [6.291, 5.471, -10.639], [4.718, 8.308, -10.487], [1.573, 8.308, -10.487], [1.573, 4.455, -10.045], [4.718, 4.455, -10.045], [3.146, 1.856, -9.797], [6.291, 1.856, -9.797], [6.291, 7.232, -9.85], [3.145, 7.232, -9.85], [4.718, 10.063, -9.691], [1.573, 10.063, -9.691], [4.718, 4.518, -8.022], [1.573, 4.518, -8.022], [6.291, 7.262, -7.924], [3.146, 7.262, -7.924], [6.291, 1.808, -7.873], [3.146, 1.808, -7.873], [4.718, 10.016, -7.814], [1.573, 10.016, -7.814], [3.146, 5.415, -7.386], [6.291, 5.415, -7.386], [4.718, 2.742, -7.32], [1.573, 2.742, -7.32], [4.718, 8.156, -7.302], [1.573, 8.156, -7.302], [3.145, 0.028, -7.23], [6.291, 0.028, -7.23], [-0.001, 0.006, -5.384], [3.144, 0.006, -5.384], [1.572, 2.734, -5.442], [-0.001, 5.44, -5.484], [4.717, 2.734, -5.442], [3.144, 5.44, -5.484], [1.572, 8.166, -5.433], [4.717, 8.166, -5.433], [4.717, 9.98, -4.733], [1.572, 9.98, -4.733], [-0.0, 1.835, -4.743], [4.717, 4.549, -4.766], [3.145, 1.835, -4.743], [1.572, 4.549, -4.766], [-0.001, 7.248, -4.76], [3.144, 7.248, -4.76], [4.718, 9.988, -2.798], [1.573, 9.988, -2.798], [0.0, 1.816, -2.798], [4.718, 4.54, -2.798], [3.145, 1.816, -2.798], [1.573, 4.54, -2.798], [0.0, 7.264, -2.798], [3.145, 7.264, -2.798], [0.0, 0.0, -2.226], [3.145, 0.0, -2.226], [1.573, 2.724, -2.226], [0.0, 5.448, -2.226], [4.718, 2.724, -2.226], [3.145, 5.448, -2.226], [1.573, 8.172, -2.226], [4.718, 8.172, -2.226], [0.0, 0.0, -0.334], [3.145, 0.0, -0.334], [1.573, 2.724, -0.334], [0.0, 5.448, -0.334], [4.718, 2.724, -0.334], [3.145, 5.448, -0.334], [1.573, 8.172, -0.334], [4.718, 8.172, -0.334], [4.718, 9.988, 0.334], [1.573, 9.988, 0.334], [0.0, 1.816, 0.334], [4.718, 4.54, 0.334], [3.145, 1.816, 0.334], [1.573, 4.54, 0.334], [0.0, 7.264, 0.334], [3.145, 7.264, 0.334], [4.718, 9.988, 2.3], [1.573, 9.988, 2.3], [0.0, 1.816, 2.3], [4.718, 4.54, 2.3], [3.145, 1.816, 2.3], [1.573, 4.54, 2.3], [0.0, 7.264, 2.3], [3.145, 7.264, 2.3], [0.0, 0.0, 2.872], [3.145, 0.0, 2.872], [1.573, 2.724, 2.872], [0.0, 5.448, 2.872], [4.718, 2.724, 2.872], [3.145, 5.448, 2.872], [1.573, 8.172, 2.872], [4.718, 8.172, 2.872], [0.002, -0.042, 4.756], [3.147, 0.009, 4.794], [1.605, 2.719, 4.794], [-0.007, 5.434, 4.833], [4.73, 2.718, 4.811], [3.12, 5.443, 4.774], [1.575, 8.208, 4.768], [4.692, 8.204, 4.768], [4.714, 10.022, 5.471], [1.581, 10.023, 5.473], [0.038, 1.758, 5.366], [4.669, 4.536, 5.384], [3.163, 1.794, 5.472], [1.587, 4.511, 5.419], [-0.012, 7.315, 5.319], [3.129, 7.271, 5.372], [6.3, 10.896, 8.124], [6.378, 1.688, 7.274], [6.257, 7.295, 7.266], [3.106, 7.263, 7.308], [4.715, 10.025, 7.482], [1.595, 10.029, 7.486], [-0.045, 5.513, 7.608], [3.085, 5.574, 8.07], [3.162, 0.034, 8.178], [4.677, 8.165, 7.842], [1.541, 8.17, 7.84], [4.634, 4.605, 7.485], [1.549, 4.561, 7.572], [4.903, 2.705, 7.821], [1.54, 2.62, 8.068], [3.231, 1.828, 7.507], [6.01, 3.121, 9.298], [4.629, 8.024, 9.643], [1.474, 8.025, 9.64], [4.758, 4.37, 10.082], [1.336, 4.318, 10.032], [3.023, 5.52, 10.138], [3.047, 8.964, 10.433], [6.196, 8.947, 10.454], [-0.125, 5.594, 10.659], [3.098, 0.035, 10.222], [6.217, 0.021, 10.209], [-0.044, 1.971, 10.888], [2.972, 1.949, 10.926], [1.533, 6.785, 11.299], [4.53, 6.807, 11.319], [1.46, 3.273, 11.636], [4.559, 3.238, 11.604], [4.618, 8.804, 11.95], [1.46, 8.79, 11.949], [1.467, 10.792, 11.953], [4.61, 10.796, 11.941], [3.019, 4.498, 12.48], [-0.108, 4.506, 12.537], [3.031, 6.452, 12.799], [3.029, 1.05, 12.781], [-0.114, 1.028, 12.798], [-0.108, 8.442, 13.223], [3.034, 8.454, 13.221], [1.452, 2.309, 13.412], [4.602, 2.308, 13.403], [1.45, 4.281, 14.045], [4.61, 4.278, 14.027], [1.538, 6.256, 14.359], [4.528, 6.255, 14.355], [-0.113, 0.237, 14.7], [3.032, 0.253, 14.7], [-0.112, 7.447, 15.017], [3.035, 7.563, 15.127], [-0.116, 3.854, 15.392], [3.033, 3.852, 15.391], [1.437, 8.766, 15.623], [4.63, 8.765, 15.623], [1.463, -0.126, 16.035], [4.598, -0.125, 16.034], [1.459, 1.774, 16.824], [4.605, 1.774, 16.826], [-0.112, 6.646, 16.893], [3.032, 6.65, 16.915], [-0.113, 3.061, 17.381], [3.032, 3.065, 17.379], [-0.114, 10.353, 17.377], [3.031, 10.356, 17.381], [1.455, 4.345, 17.727], [4.608, 4.345, 17.726], [1.457, 6.237, 18.284], [4.609, 6.236, 18.284], [1.459, 8.307, 18.69], [4.605, 8.307, 18.689], [-0.114, 2.496, 19.424], [3.032, 2.498, 19.422]]}, "structure_relaxed_in_r2scan": {"lattice_angstrom": [[6.291, 0.0, 0.0], [0.0, 10.896, 0.0], [-3.278, 2.946, 33.668]], "species": ["N", "N", "Ti", "Ti", "Ti", "Ti", "N", "N", "N", "N", "N", "N", "Ti", "Ti", "Ti", "Ti", "Ti", "Ti", "N", "N", "N", "N", "N", "N", "N", "N", "Ga", "Ga", "Ga", "Ga", "Ga", "Ga", "Ga", "Ga", "N", "N", "N", "N", "N", "N", "N", "N", "Al", "Al", "Al", "Al", "Al", "Al", "Al", "Al", "N", "N", "N", "N", "N", "N", "N", "N", "Ga", "Ga", "Ga", "Ga", "Ga", "Ga", "Ga", "Ga", "N", "N", "N", "N", "N", "N", "N", "N", "Al", "Al", "Al", "Al", "Al", "Al", "Al", "Al", "N", "N", "N", "N", "N", "N", "N", "N", "Ga", "Ga", "Ga", "Ga", "Ga", "Ga", "Ga", "Ga", "N", "N", "N", "N", "N", "N", "N", "N", "Al", "Al", "Al", "Al", "Al", "Al", "Al", "Al", "N", "N", "N", "N", "N", "N", "N", "N", "Ga", "Ga", "Ga", "Ga", "Ga", "Ga", "Ga", "Ga", "Al", "N", "N", "N", "N", "N", "Al", "Al", "Al", "Al", "Al", "N", "N", "Al", "Al", "N", "N", "N", "N", "Ti", "Ti", "N", "Ti", "Ti", "N", "N", "N", "Ti", "Ti", "Ti", "Ti", "N", "N", "N", "N", "Ti", "Ti", "Ti", "Ti", "N", "N", "N", "Ti", "Ti", "Ti", "Ti", "N", "N", "Ti", "Ti", "Ti", "Ti", "N", "N", "Ti", "Ti", "Ti", "Ti", "N", "N", "Ti", "Ti", "Ti", "Ti", "N", "N", "Ti", "Ti", "Ti", "Ti", "N", "N", "Ti", "Ti", "Ti", "Ti"], "cartesian_positions_angstrom": [[6.291, 6.578, -14.48], [3.145, 6.58, -14.481], [4.718, 7.853, -13.957], [1.573, 7.853, -13.957], [3.145, 3.271, -13.885], [6.29, 3.274, -13.883], [6.291, 1.296, -13.702], [3.145, 1.297, -13.697], [1.573, 9.697, -13.056], [4.718, 9.697, -13.055], [4.718, 4.505, -13.073], [1.573, 4.505, -13.072], [3.146, 5.707, -12.587], [6.291, 5.708, -12.587], [4.72, 0.746, -12.457], [1.571, 0.746, -12.458], [3.145, 8.973, -11.88], [6.291, 8.972, -11.88], [-0.0, 10.876, -10.662], [3.145, 10.876, -10.66], [4.718, 2.595, -10.615], [1.573, 2.595, -10.615], [3.146, 5.469, -10.546], [6.291, 5.469, -10.545], [4.718, 8.288, -10.383], [1.572, 8.288, -10.383], [1.573, 4.446, -10.034], [4.718, 4.446, -10.034], [3.145, 1.847, -9.894], [6.291, 1.847, -9.893], [6.29, 7.217, -9.793], [3.145, 7.217, -9.794], [4.718, 10.087, -9.729], [1.572, 10.087, -9.728], [4.718, 4.52, -7.974], [1.573, 4.519, -7.974], [6.29, 7.261, -7.86], [3.146, 7.261, -7.86], [6.29, 1.803, -7.901], [3.146, 1.803, -7.901], [4.718, 10.028, -7.814], [1.572, 10.027, -7.814], [3.145, 5.41, -7.369], [6.291, 5.409, -7.369], [4.718, 2.728, -7.356], [1.573, 2.728, -7.356], [4.718, 8.171, -7.302], [1.573, 8.17, -7.302], [3.145, 0.04, -7.251], [6.291, 0.04, -7.25], [-0.0, 0.008, -5.381], [3.145, 0.008, -5.381], [1.573, 2.726, -5.443], [-0.0, 5.44, -5.451], [4.718, 2.726, -5.443], [3.145, 5.44, -5.451], [1.573, 8.175, -5.413], [4.718, 8.175, -5.413], [4.718, 9.987, -4.744], [1.573, 9.987, -4.744], [-0.0, 1.835, -4.759], [4.718, 4.54, -4.776], [3.145, 1.835, -4.759], [1.573, 4.54, -4.776], [0.0, 7.252, -4.768], [3.145, 7.252, -4.768], [4.718, 9.988, -2.798], [1.573, 9.988, -2.798], [0.0, 1.816, -2.798], [4.718, 4.54, -2.798], [3.145, 1.816, -2.798], [1.573, 4.54, -2.798], [0.0, 7.264, -2.798], [3.145, 7.264, -2.798], [0.0, 0.0, -2.226], [3.145, 0.0, -2.226], [1.573, 2.724, -2.226], [0.0, 5.448, -2.226], [4.718, 2.724, -2.226], [3.145, 5.448, -2.226], [1.573, 8.172, -2.226], [4.718, 8.172, -2.226], [0.0, 0.0, -0.334], [3.145, 0.0, -0.334], [1.573, 2.724, -0.334], [0.0, 5.448, -0.334], [4.718, 2.724, -0.334], [3.145, 5.448, -0.334], [1.573, 8.172, -0.334], [4.718, 8.172, -0.334], [4.718, 9.988, 0.334], [1.573, 9.988, 0.334], [0.0, 1.816, 0.334], [4.718, 4.54, 0.334], [3.145, 1.816, 0.334], [1.573, 4.54, 0.334], [0.0, 7.264, 0.334], [3.145, 7.264, 0.334], [4.718, 9.988, 2.3], [1.573, 9.988, 2.3], [0.0, 1.816, 2.3], [4.718, 4.54, 2.3], [3.145, 1.816, 2.3], [1.573, 4.54, 2.3], [0.0, 7.264, 2.3], [3.145, 7.264, 2.3], [0.0, 0.0, 2.872], [3.145, 0.0, 2.872], [1.573, 2.724, 2.872], [0.0, 5.448, 2.872], [4.718, 2.724, 2.872], [3.145, 5.448, 2.872], [1.573, 8.172, 2.872], [4.718, 8.172, 2.872], [0.004, -0.032, 4.743], [3.149, 0.004, 4.769], [1.609, 2.729, 4.782], [-0.008, 5.429, 4.785], [4.74, 2.729, 4.793], [3.122, 5.433, 4.764], [1.567, 8.202, 4.755], [4.699, 8.198, 4.756], [4.719, 10.022, 5.476], [1.58, 10.023, 5.478], [0.044, 1.767, 5.387], [4.684, 4.549, 5.433], [3.173, 1.794, 5.471], [1.57, 4.527, 5.46], [-0.012, 7.284, 5.348], [3.129, 7.264, 5.376], [6.305, 10.892, 8.145], [6.394, 1.697, 7.284], [6.255, 7.282, 7.271], [3.104, 7.265, 7.286], [4.721, 10.027, 7.452], [1.597, 10.029, 7.454], [-0.053, 5.53, 7.823], [3.079, 5.572, 8.082], [3.163, 0.032, 8.17], [4.672, 8.168, 7.846], [1.544, 8.173, 7.846], [4.646, 4.604, 7.473], [1.531, 4.57, 7.521], [4.892, 2.698, 7.864], [1.595, 2.644, 8.044], [3.239, 1.809, 7.445], [5.971, 3.07, 9.348], [4.608, 8.054, 9.632], [1.476, 8.059, 9.632], [4.703, 4.354, 10.102], [1.351, 4.296, 10.041], [3.002, 5.544, 10.069], [3.044, 9.011, 10.448], [6.186, 8.966, 10.464], [-0.136, 5.621, 10.571], [3.071, 0.072, 10.21], [6.213, 0.035, 10.205], [-0.12, 1.999, 10.97], [2.991, 1.987, 11.001], [1.499, 6.787, 11.244], [4.539, 6.803, 11.27], [1.428, 3.25, 11.646], [4.586, 3.243, 11.666], [4.602, 8.792, 11.943], [1.442, 8.785, 11.941], [1.446, 10.806, 11.987], [4.596, 10.817, 11.955], [3.013, 4.503, 12.552], [-0.128, 4.505, 12.513], [3.015, 6.465, 12.725], [3.019, 1.078, 12.84], [-0.132, 1.028, 12.861], [-0.128, 8.48, 13.189], [3.017, 8.446, 13.156], [1.431, 2.323, 13.467], [4.586, 2.322, 13.472], [1.446, 4.302, 14.073], [4.584, 4.305, 14.078], [1.511, 6.262, 14.338], [4.521, 6.263, 14.344], [-0.134, 0.244, 14.732], [3.011, 0.276, 14.739], [-0.13, 7.464, 14.992], [3.015, 7.567, 15.074], [-0.136, 3.913, 15.454], [3.015, 3.892, 15.48], [1.423, 8.757, 15.579], [4.606, 8.758, 15.579], [1.445, -0.119, 16.027], [4.582, -0.119, 16.027], [1.435, 1.808, 16.801], [4.594, 1.81, 16.8], [-0.131, 6.609, 16.873], [3.014, 6.596, 16.87], [-0.132, 3.069, 17.386], [3.013, 3.05, 17.391], [-0.132, 10.344, 17.355], [3.014, 10.344, 17.359], [1.443, 4.285, 18.167], [4.583, 4.285, 18.168], [1.44, 6.251, 18.276], [4.588, 6.251, 18.276], [1.442, 8.288, 18.648], [4.585, 8.288, 18.648], [-0.132, 2.242, 19.306], [3.013, 2.24, 19.306]]}}, {"contact_face": "(210)", "contact_strains_percent": [4.1, -1.3], "area_angstrom2": 68.5, "formula": "Al32Ga32N97Ti48", "electron_barrier_eV": 0.98, "hole_barrier_eV": 3.2, "interface_energy_J_per_m2": 0.08, "rough_electron_barrier_at_the_opposite_face_eV": 1.62, "k_mesh": [4, 4, 1], "largest_force_eV_per_angstrom": 0.102, "relaxation_settled": true, "thickest_mixed_layer_angstrom": 0.7, "contact_atoms": 72, "contact_atoms_over_3.6_angstrom_from_the_semiconductors": 34, "structure_from_the_learned_potential": {"lattice_angstrom": [[6.291, 0.0, 0.0], [0.0, 10.896, 0.0], [3.058, 1.79, 34.435]], "species": ["N", "N", "Ti", "Ti", "Ti", "Ti", "N", "N", "N", "N", "Ti", "Ti", "Ti", "Ti", "N", "N", "N", "Ti", "Ti", "Ti", "Ti", "N", "N", "N", "N", "N", "N", "N", "N", "Ga", "Ga", "Ga", "Ga", "Ga", "Ga", "Ga", "Ga", "N", "N", "N", "N", "N", "N", "N", "N", "Al", "Al", "Al", "Al", "Al", "Al", "Al", "Al", "N", "N", "N", "N", "N", "N", "N", "N", "Ga", "Ga", "Ga", "Ga", "Ga", "Ga", "Ga", "Ga", "N", "N", "N", "N", "N", "N", "N", "N", "Al", "Al", "Al", "Al", "Al", "Al", "Al", "Al", "N", "N", "N", "N", "N", "N", "N", "N", "Ga", "Ga", "Ga", "Ga", "Ga", "Ga", "Ga", "Ga", "N", "N", "N", "N", "N", "N", "N", "N", "Al", "Al", "Al", "Al", "Al", "Al", "Al", "Al", "N", "N", "N", "N", "N", "N", "N", "N", "Ga", "Ga", "Ga", "Ga", "Ga", "Ga", "Ga", "Ga", "N", "N", "Al", "Al", "N", "N", "N", "N", "Al", "Al", "Al", "Al", "N", "N", "Al", "Al", "N", "N", "N", "N", "N", "N", "Ti", "Ti", "Ti", "Ti", "N", "N", "Ti", "Ti", "Ti", "Ti", "N", "N", "Ti", "Ti", "N", "N", "Ti", "Ti", "N", "N", "Ti", "Ti", "Ti", "Ti", "N", "N", "Ti", "Ti", "Ti", "Ti", "N", "N", "Ti", "Ti", "Ti", "Ti", "N", "N", "Ti", "Ti", "Ti", "Ti", "N", "N", "Ti", "Ti", "Ti", "Ti", "N", "N", "Ti", "Ti", "Ti", "Ti"], "cartesian_positions_angstrom": [[1.662, 5.106, -14.962], [4.81, 5.103, -14.956], [0.087, 3.724, -14.668], [4.785, 8.629, -14.508], [1.649, 8.628, -14.507], [3.237, 3.752, -14.553], [0.081, 1.82, -13.731], [3.224, 1.958, -13.521], [3.227, 7.221, -13.521], [0.09, 7.17, -13.514], [1.594, 5.652, -13.022], [4.94, 5.641, -12.993], [3.21, 0.046, -12.807], [0.058, 0.04, -12.793], [1.635, 9.622, -12.728], [4.777, 9.62, -12.727], [0.102, 4.195, -12.711], [1.522, 2.743, -12.489], [4.919, 2.732, -12.49], [3.21, 8.436, -12.046], [0.065, 8.439, -12.036], [3.112, 5.449, -10.681], [3.17, 10.896, -10.636], [0.024, 10.88, -10.619], [4.722, 2.713, -10.532], [1.587, 2.709, -10.52], [4.722, 8.131, -10.509], [1.584, 8.129, -10.509], [6.25, 5.52, -10.484], [1.539, 4.57, -9.92], [4.69, 4.568, -9.915], [0.01, 1.784, -9.869], [3.157, 1.791, -9.871], [1.603, 10.027, -9.878], [4.734, 10.028, -9.877], [3.14, 7.12, -9.747], [6.283, 7.191, -9.681], [6.292, 1.806, -7.931], [3.147, 1.805, -7.93], [4.701, 4.541, -7.934], [1.57, 4.545, -7.937], [1.583, 9.993, -7.925], [4.722, 9.992, -7.924], [3.146, 7.253, -7.856], [6.292, 7.282, -7.805], [1.574, 2.728, -7.345], [4.716, 2.726, -7.342], [6.282, 5.424, -7.309], [6.296, 0.0, -7.32], [3.151, 0.005, -7.317], [3.137, 5.418, -7.294], [4.712, 8.191, -7.281], [1.581, 8.192, -7.281], [0.001, -0.0, -5.44], [3.146, 0.003, -5.438], [1.572, 2.723, -5.455], [-0.004, 5.44, -5.429], [4.718, 2.722, -5.453], [3.141, 5.442, -5.421], [1.576, 8.18, -5.414], [4.712, 8.18, -5.413], [4.718, 9.997, -4.748], [1.574, 9.996, -4.748], [0.0, 1.819, -4.762], [4.716, 4.533, -4.752], [3.145, 1.821, -4.761], [1.568, 4.532, -4.752], [-0.001, 7.261, -4.753], [3.144, 7.261, -4.745], [4.718, 9.988, -2.798], [1.573, 9.988, -2.798], [0.0, 1.816, -2.798], [4.718, 4.54, -2.798], [3.145, 1.816, -2.798], [1.573, 4.54, -2.798], [0.0, 7.264, -2.798], [3.145, 7.264, -2.798], [0.0, 0.0, -2.226], [3.145, 0.0, -2.226], [1.573, 2.724, -2.226], [0.0, 5.448, -2.226], [4.718, 2.724, -2.226], [3.145, 5.448, -2.226], [1.573, 8.172, -2.226], [4.718, 8.172, -2.226], [0.0, 0.0, -0.334], [3.145, 0.0, -0.334], [1.573, 2.724, -0.334], [0.0, 5.448, -0.334], [4.718, 2.724, -0.334], [3.145, 5.448, -0.334], [1.573, 8.172, -0.334], [4.718, 8.172, -0.334], [4.718, 9.988, 0.334], [1.573, 9.988, 0.334], [0.0, 1.816, 0.334], [4.718, 4.54, 0.334], [3.145, 1.816, 0.334], [1.573, 4.54, 0.334], [0.0, 7.264, 0.334], [3.145, 7.264, 0.334], [4.718, 9.988, 2.3], [1.573, 9.988, 2.3], [0.0, 1.816, 2.3], [4.718, 4.54, 2.3], [3.145, 1.816, 2.3], [1.573, 4.54, 2.3], [0.0, 7.264, 2.3], [3.145, 7.264, 2.3], [0.0, 0.0, 2.872], [3.145, 0.0, 2.872], [1.573, 2.724, 2.872], [0.0, 5.448, 2.872], [4.718, 2.724, 2.872], [3.145, 5.448, 2.872], [1.573, 8.172, 2.872], [4.718, 8.172, 2.872], [-0.001, -0.001, 4.751], [3.144, -0.001, 4.751], [1.572, 2.739, 4.779], [-0.001, 5.449, 4.793], [4.717, 2.739, 4.779], [3.144, 5.449, 4.793], [1.571, 8.162, 4.808], [4.717, 8.162, 4.808], [4.717, 10.006, 5.398], [1.572, 10.006, 5.398], [-0.001, 1.809, 5.386], [4.717, 4.55, 5.431], [3.145, 1.809, 5.386], [1.572, 4.55, 5.431], [-0.001, 7.25, 5.44], [3.144, 7.25, 5.44], [4.718, 10.017, 7.346], [1.573, 10.017, 7.346], [3.145, 5.384, 8.054], [6.29, 5.385, 8.054], [1.572, 4.545, 7.445], [4.718, 4.545, 7.445], [3.145, 1.804, 7.35], [0.0, 1.804, 7.35], [4.718, 2.696, 7.866], [1.573, 2.696, 7.866], [-0.0, 10.888, 7.966], [3.145, 10.888, 7.966], [6.29, 7.23, 7.513], [3.145, 7.23, 7.514], [1.572, 8.246, 7.895], [4.718, 8.246, 7.895], [4.716, 2.698, 9.727], [1.57, 2.698, 9.727], [3.141, 10.902, 9.83], [6.286, 10.902, 9.831], [1.571, 8.332, 9.766], [4.717, 8.332, 9.766], [3.143, 7.353, 10.178], [6.288, 7.353, 10.179], [6.289, 1.756, 10.445], [3.144, 1.756, 10.444], [3.144, 5.379, 10.169], [6.29, 5.378, 10.169], [4.717, 4.269, 10.858], [1.571, 4.269, 10.858], [6.281, 9.854, 11.4], [3.136, 9.854, 11.399], [6.286, 7.848, 12.039], [3.141, 7.848, 12.039], [3.141, 5.924, 12.521], [6.286, 5.925, 12.524], [4.71, 10.112, 12.767], [1.565, 10.112, 12.767], [1.566, 1.142, 12.842], [4.711, 1.142, 12.842], [4.712, 4.663, 12.911], [1.567, 4.663, 12.911], [1.567, 8.163, 13.313], [4.712, 8.163, 13.313], [3.139, 3.37, 13.407], [6.284, 3.369, 13.406], [3.139, 1.443, 14.159], [-0.007, 1.442, 14.158], [3.139, 10.286, 14.476], [-0.006, 10.286, 14.478], [4.712, 5.321, 14.89], [1.569, 5.321, 14.89], [4.712, 9.031, 15.219], [1.567, 9.031, 15.22], [4.713, 1.838, 15.521], [1.565, 1.838, 15.521], [3.14, 7.715, 15.688], [6.286, 7.712, 15.682], [3.143, 5.748, 16.227], [-0.002, 5.744, 16.228], [3.14, 3.85, 16.992], [-0.006, 3.847, 16.991], [4.715, 9.78, 17.1], [1.564, 9.78, 17.1], [4.708, 2.539, 17.467], [1.568, 2.54, 17.466], [4.723, 6.228, 17.546], [1.564, 6.227, 17.546], [3.137, 1.233, 17.934], [6.282, 1.237, 17.942], [3.136, 10.198, 18.471], [-0.01, 10.194, 18.469], [3.141, 8.212, 18.981], [0.004, 8.202, 19.029], [4.742, 3.18, 19.418], [1.532, 3.18, 19.417]]}, "structure_relaxed_in_r2scan": {"lattice_angstrom": [[6.291, 0.0, 0.0], [0.0, 10.896, 0.0], [3.009, 1.711, 34.484]], "species": ["N", "N", "Ti", "Ti", "Ti", "Ti", "N", "N", "N", "N", "Ti", "Ti", "Ti", "Ti", "N", "N", "N", "Ti", "Ti", "Ti", "Ti", "N", "N", "N", "N", "N", "N", "N", "N", "Ga", "Ga", "Ga", "Ga", "Ga", "Ga", "Ga", "Ga", "N", "N", "N", "N", "N", "N", "N", "N", "Al", "Al", "Al", "Al", "Al", "Al", "Al", "Al", "N", "N", "N", "N", "N", "N", "N", "N", "Ga", "Ga", "Ga", "Ga", "Ga", "Ga", "Ga", "Ga", "N", "N", "N", "N", "N", "N", "N", "N", "Al", "Al", "Al", "Al", "Al", "Al", "Al", "Al", "N", "N", "N", "N", "N", "N", "N", "N", "Ga", "Ga", "Ga", "Ga", "Ga", "Ga", "Ga", "Ga", "N", "N", "N", "N", "N", "N", "N", "N", "Al", "Al", "Al", "Al", "Al", "Al", "Al", "Al", "N", "N", "N", "N", "N", "N", "N", "N", "Ga", "Ga", "Ga", "Ga", "Ga", "Ga", "Ga", "Ga", "N", "N", "Al", "Al", "N", "N", "N", "N", "Al", "Al", "Al", "Al", "N", "N", "Al", "Al", "N", "N", "N", "N", "N", "N", "Ti", "Ti", "Ti", "Ti", "N", "N", "Ti", "Ti", "Ti", "Ti", "N", "N", "Ti", "Ti", "N", "N", "Ti", "Ti", "N", "N", "Ti", "Ti", "Ti", "Ti", "N", "N", "Ti", "Ti", "Ti", "Ti", "N", "N", "Ti", "Ti", "Ti", "Ti", "N", "N", "Ti", "Ti", "Ti", "Ti", "N", "N", "Ti", "Ti", "Ti", "Ti", "N", "N", "Ti", "Ti", "Ti", "Ti"], "cartesian_positions_angstrom": [[1.719, 5.199, -14.947], [4.868, 5.197, -14.938], [0.139, 3.813, -14.683], [4.834, 8.743, -14.527], [1.684, 8.743, -14.524], [3.296, 3.851, -14.574], [0.129, 1.938, -13.729], [3.268, 2.056, -13.54], [3.277, 7.268, -13.472], [0.154, 7.226, -13.472], [1.677, 5.748, -13.029], [5.041, 5.714, -12.991], [3.25, 0.08, -12.998], [0.096, 0.068, -12.991], [1.679, 9.682, -12.733], [4.81, 9.677, -12.734], [0.177, 4.306, -12.729], [1.594, 2.826, -12.498], [4.934, 2.798, -12.5], [3.252, 8.537, -12.04], [0.108, 8.552, -12.024], [3.088, 5.455, -10.635], [3.184, 10.877, -10.615], [0.04, 10.856, -10.614], [4.73, 2.71, -10.535], [1.589, 2.705, -10.523], [4.724, 8.151, -10.47], [1.587, 8.144, -10.471], [6.221, 5.509, -10.428], [1.519, 4.573, -9.923], [4.662, 4.567, -9.913], [0.016, 1.762, -9.902], [3.164, 1.771, -9.902], [1.616, 10.031, -9.875], [4.746, 10.033, -9.874], [3.14, 7.14, -9.759], [6.28, 7.203, -9.701], [6.288, 1.803, -7.926], [3.145, 1.803, -7.924], [4.687, 4.531, -7.903], [1.56, 4.535, -7.912], [1.583, 9.991, -7.897], [4.724, 9.993, -7.896], [3.144, 7.252, -7.837], [6.289, 7.28, -7.794], [1.571, 2.721, -7.356], [4.713, 2.719, -7.351], [6.273, 5.425, -7.326], [6.298, 0.0, -7.323], [3.152, 0.004, -7.322], [3.127, 5.419, -7.301], [4.711, 8.189, -7.288], [1.577, 8.188, -7.288], [0.002, -0.001, -5.426], [3.147, 0.002, -5.425], [1.571, 2.719, -5.445], [-0.008, 5.439, -5.423], [4.717, 2.718, -5.442], [3.137, 5.441, -5.41], [1.574, 8.178, -5.402], [4.711, 8.178, -5.402], [4.718, 9.994, -4.757], [1.574, 9.994, -4.757], [-0.001, 1.817, -4.77], [4.713, 4.531, -4.764], [3.144, 1.819, -4.77], [1.563, 4.531, -4.764], [-0.003, 7.259, -4.764], [3.142, 7.259, -4.754], [4.718, 9.988, -2.798], [1.573, 9.988, -2.798], [0.0, 1.816, -2.798], [4.718, 4.54, -2.798], [3.145, 1.816, -2.798], [1.573, 4.54, -2.798], [0.0, 7.264, -2.798], [3.145, 7.264, -2.798], [0.0, 0.0, -2.226], [3.145, 0.0, -2.226], [1.573, 2.724, -2.226], [0.0, 5.448, -2.226], [4.718, 2.724, -2.226], [3.145, 5.448, -2.226], [1.573, 8.172, -2.226], [4.718, 8.172, -2.226], [0.0, 0.0, -0.334], [3.145, 0.0, -0.334], [1.573, 2.724, -0.334], [0.0, 5.448, -0.334], [4.718, 2.724, -0.334], [3.145, 5.448, -0.334], [1.573, 8.172, -0.334], [4.718, 8.172, -0.334], [4.718, 9.988, 0.334], [1.573, 9.988, 0.334], [0.0, 1.816, 0.334], [4.718, 4.54, 0.334], [3.145, 1.816, 0.334], [1.573, 4.54, 0.334], [0.0, 7.264, 0.334], [3.145, 7.264, 0.334], [4.718, 9.988, 2.3], [1.573, 9.988, 2.3], [0.0, 1.816, 2.3], [4.718, 4.54, 2.3], [3.145, 1.816, 2.3], [1.573, 4.54, 2.3], [0.0, 7.264, 2.3], [3.145, 7.264, 2.3], [0.0, 0.0, 2.872], [3.145, 0.0, 2.872], [1.573, 2.724, 2.872], [0.0, 5.448, 2.872], [4.718, 2.724, 2.872], [3.145, 5.448, 2.872], [1.573, 8.172, 2.872], [4.718, 8.172, 2.872], [-0.0, -0.001, 4.741], [3.145, -0.001, 4.741], [1.572, 2.737, 4.77], [-0.0, 5.444, 4.778], [4.718, 2.737, 4.77], [3.145, 5.444, 4.778], [1.573, 8.158, 4.79], [4.718, 8.158, 4.79], [4.718, 10.001, 5.406], [1.572, 10.001, 5.406], [-0.0, 1.806, 5.404], [4.718, 4.55, 5.452], [3.145, 1.806, 5.404], [1.573, 4.55, 5.452], [0.0, 7.243, 5.453], [3.146, 7.243, 5.454], [4.718, 10.009, 7.336], [1.572, 10.009, 7.337], [3.145, 5.388, 8.095], [6.29, 5.389, 8.094], [1.572, 4.549, 7.437], [4.718, 4.549, 7.436], [3.145, 1.799, 7.35], [-0.0, 1.799, 7.351], [4.718, 2.702, 7.884], [1.572, 2.702, 7.884], [-0.0, 10.876, 7.992], [3.145, 10.876, 7.99], [6.292, 7.227, 7.466], [3.146, 7.227, 7.469], [1.573, 8.232, 7.9], [4.72, 8.232, 7.9], [4.716, 2.721, 9.726], [1.572, 2.721, 9.725], [3.144, 10.925, 9.84], [6.29, 10.927, 9.842], [1.573, 8.295, 9.743], [4.722, 8.295, 9.743], [3.147, 7.362, 10.218], [6.293, 7.362, 10.223], [6.29, 1.79, 10.455], [3.144, 1.786, 10.453], [3.144, 5.386, 10.143], [6.289, 5.386, 10.14], [4.718, 4.257, 10.915], [1.569, 4.257, 10.915], [6.286, 9.926, 11.437], [3.14, 9.926, 11.437], [6.288, 7.943, 12.068], [3.142, 7.944, 12.063], [3.143, 5.995, 12.608], [6.288, 5.999, 12.62], [4.714, 10.173, 12.836], [1.568, 10.173, 12.837], [1.57, 1.179, 12.868], [4.714, 1.179, 12.869], [4.715, 4.736, 12.96], [1.57, 4.736, 12.96], [1.573, 8.245, 13.328], [4.712, 8.245, 13.327], [3.142, 3.437, 13.405], [6.288, 3.436, 13.396], [3.141, 1.515, 14.182], [-0.004, 1.512, 14.18], [3.142, 10.358, 14.578], [-0.003, 10.36, 14.587], [4.716, 5.339, 14.966], [1.571, 5.338, 14.966], [4.716, 9.057, 15.254], [1.569, 9.057, 15.254], [4.717, 1.888, 15.53], [1.565, 1.888, 15.53], [3.144, 7.737, 15.676], [6.288, 7.729, 15.677], [3.146, 5.776, 16.281], [0.002, 5.77, 16.28], [3.142, 3.868, 17.044], [-0.004, 3.869, 17.042], [4.715, 9.771, 17.144], [1.566, 9.77, 17.145], [4.709, 2.538, 17.49], [1.57, 2.537, 17.489], [4.727, 6.279, 17.598], [1.572, 6.279, 17.597], [3.138, 1.217, 17.984], [6.282, 1.222, 17.984], [3.135, 10.172, 18.513], [-0.01, 10.164, 18.509], [3.146, 8.209, 19.052], [0.012, 8.212, 19.102], [4.741, 3.204, 19.427], [1.534, 3.206, 19.423]]}}], "notes_on_the_results": {"notes": ["in 1 of its 3 cells the two crystals have mixed, so the interface isn't abrupt: the barrier there is that of the mixed layer found, and not of the contact's own crystal and face, and the interface energy includes the heat of that reaction, as far as this thin cell and short search let it go", "the search could add or remove atoms at the chemical potentials given, as if from a reservoir, and the interface energy includes what that gained; had the two crystals been their only source, with pure elements left over or the alloy's proportions shifted, the same cells would give 0.65 J/m², or less if those elements reacted in turn"]}, "run_times": ["structure search with the learned potential PET-MAD, 6 runs (163 to 209 atoms): 655 to 1,230 s each on 16 vCPUs (AMD EPYC, Intel Xeon).", "r²SCAN relaxation in our DFT code, 3 runs (190 to 209 atoms): 304 to 896 s each on 16 vCPUs (Intel Xeon).", "r²SCAN single point in our DFT code (190 atoms): 1,192 s on 16 vCPUs (Intel Xeon).", "r²SCAN single point in our DFT code, 2 runs (206 to 209 atoms): 386 to 671 s each on 16 vCPUs (Intel Xeon)."]}